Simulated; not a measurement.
{"layers_of": "BH", "formula": "BH", "series": "Only the coverage changes.", "face": "Ru(10-11)", "about": "Part of a network of reactions for the thermal atomic layer deposition of Ru on itself. The slab was cut from the crystal at rev-vdW-DF2's lattice (a = 2.711, c = 4.276 Å), and is 6.5 Å thick, with its lowest 50% of atoms held. In rev-vdW-DF2 its surface energy is 10% above that of the lowest face that was tried, (0001). In rev-vdW-DF2's tests of this slab with Cl, CO and an adatom, a finer k-mesh than the energies' moved an energy of adsorption by up to 0.02 eV (1.0%), a wider cell (where the site was the same) by 0.008 eV (0.4%), and more held layers by 0.09 eV (4.8%), where the percentages are of those energies' mean size.", "method": "Plane-wave PAW DFT in our DFT code. rev-vdW-DF2 made the structures and vibrations, from starts that learned potentials proposed, and r²SCAN+rVV10, optB88-vdW and RPBE are single points on those structures. optB88-vdW is close kin to rev-vdW-DF2, so their agreement shows little. RPBE has no dispersion, so it binds large fragments too weakly, to the slab and to each other. A star marks what is adsorbed. Energies are electronic, with no zero-point energy unless they say so. PET-MAD ran with D3 dispersion. The slab is Ru56, with its lowest 28 atoms held, in a cell of 0.93 nm² by 22.5 Å, with a dipole correction. Its k-mesh is 2×2 shifted for structures and 3×3 for energies, which are extrapolated from a Gaussian smearing of 0.2 eV. Each energy had a search for lower electronic states. rev-vdW-DF2's also tested for a magnet, and the other methods have spin only where it found one. Each layer is the lowest that was found with every copy whole and touching the slab, and with no atom of the slab over about 1.8 Å from its site. It has to repeat with the cell, so an order that doesn't fit is missed. Copies may not come within bonding distance, of about 1.25 single bonds, except by metal, Si or B atoms, or as bare P. Nothing here tests a layer against breaking up, or against a compound of the film.", "known_errors": ["Against 9 binding energies of H, O and small molecules on Ru, Rh and Ir, derived from measurements, the mean absolute error was 0.33 eV (29% of the mean size) in rev-vdW-DF2, 0.49 (43%) in r²SCAN+rVV10, 0.33 (29%) in optB88-vdW and 0.29 (25%) in RPBE. In rev-vdW-DF2, all of them were too strong. RPBE's error is mostly that of NH₃ and two alkanes, which it binds too weakly or not at all. In rev-vdW-DF2, 7 differences between them of over 0.2 eV (0.61 on average) were 25% off, and 100% had the right sign. So rev-vdW-DF2 missed our pass mark (0.2 eV and 25%, with differences under 50% off and 85% right in sign). Trends between faces are barely tested. No measured case had a halogen, a precursor or a large ligand, or was on Mo or a compound.", "Against the 7 densest layers seen in vacuum on Ru and Rh, the mean absolute error was 0.10 of a layer (17% of the mean size) in rev-vdW-DF2, 0.14 (23%) in r²SCAN+rVV10, 0.10 (17%) in optB88-vdW and 0.08 (14%) in RPBE. Ours end where one more molecule binds by under 30 kT, partly at assumed temperatures, and Cl's and Br's were 56% and 31% too dense in rev-vdW-DF2, though slow sticking may limit the measured ones. Against 2 measured falls of binding with coverage on Ru, the mean absolute error was 0.18 eV (41% of the mean size) in rev-vdW-DF2, 0.15 (34%) in r²SCAN+rVV10, 0.18 (40%) in optB88-vdW and 0.07 (16%) in RPBE. So rev-vdW-DF2 met our pass mark (20% in the layers, and 0.2 eV and 50% in the falls). No measured case was of a large ligand, or on Mo or a compound.", "For 42 random fragments and faces, a search twice as long from another seed differed by 0.010 eV a copy on average over 216 counts (4% of their mean change with coverage), and 0.24 at worst, where no atom of the slab had moved by over 0.8 Å. Where one had, it was 0.037 eV a copy on average over 69 counts (11% of their mean change with coverage), and 0.23 at worst.", "In 54 random cases with no spin in the narrower cells, VASP's r²SCAN+rVV10 gave the changes in a copy's mean energy with coverage within 0.011 eV of this program's on average (2.4% of their mean size), and 0.05 eV at worst."], "search": "At each count the learned potential PET-MAD began 64 to 112 relaxations, of ordered and random arrangements and of changes to the lowest. Another learned potential also ranked the lowest, with short anneals. DFT relaxed up to 4 of each count, and a lower one may exist.", "reaction": "BH3(g) → BH* + H2(g)", "how_to_read": "A further copy's energy is the mean for those added since the row before. Structures have z from the clean slab's highest atom. Distances between copies leave out H. Only the last listed copy vibrates, with everything else still, and it needn't be a typical one.", "clean_face_in_rev-vdW-DF2": {"sides_Å": [[9.76, 0.0], [-4.88, 9.49]], "repeats_of_its_smallest_cell": 7, "work_function_eV": 5.2, "highest_atoms_Å": "Ru 1.23 8.14 -2.28; Ru 1.23 5.43 -2.28; Ru 6.10 6.79 -2.28; Ru 1.23 2.72 -2.28; Ru 6.10 4.07 -2.28; Ru 1.23 0.01 -2.28; Ru 6.10 1.36 -2.28; Ru 3.48 6.78 -1.94; Ru 3.48 4.07 -1.94; Ru -1.40 5.43 -1.94; Ru 3.48 1.36 -1.94; Ru -1.40 2.72 -1.94; Ru -1.40 8.14 -1.94; Ru 8.35 0.00 -1.94; Ru 0.13 6.78 -0.28; Ru 0.13 4.07 -0.28; Ru 5.01 5.43 -0.28; Ru 0.13 1.36 -0.29; Ru 5.01 2.72 -0.28; Ru 5.01 8.14 -0.29; Ru 5.01 0.01 -0.28; Ru 2.35 8.14 0.00; Ru 2.35 5.43 0.00; Ru -2.53 6.78 0.00; Ru 2.35 2.72 0.00; Ru 7.22 4.07 0.00; Ru 2.35 0.01 0.00; Ru 7.22 1.36 0.00"}, "layers": [{"copies": 1, "per_nm²": 1.1, "each_further_copy_eV": {"rev-vdW-DF2": -2.44, "r²SCAN+rVV10": -2.63, "optB88-vdW": -2.25, "RPBE": -2.09, "range": "0.54 eV, 23% of their mean size (0.38 eV without RPBE)", "signs": "agree"}, "in_rev-vdW-DF2": {"copies_by_their_bonds": {"B to 4 Ru": 1}, "bonds_to_the_slab_Å": {"B–Ru": "2.18 to 2.21"}, "mean_bader_charge_e": -0.14, "work_function_eV": 5.27, "largest_move_of_a_slab_atom_Å": 0.05, "the_last_copy's_wavenumbers_cm-1": "376 381 416 439 464 2393", "structure_Å": "B 3.74 1.36 0.95; H 3.74 1.34 2.17"}}, {"copies": 4, "per_nm²": 4.3, "each_further_copy_eV": {"rev-vdW-DF2": -2.33, "r²SCAN+rVV10": -2.51, "optB88-vdW": -2.12, "RPBE": -1.94, "range": "0.57 eV, 26% of their mean size (0.39 eV without RPBE)", "signs": "agree"}, "mean_of_all_copies_eV": {"rev-vdW-DF2": -2.36, "r²SCAN+rVV10": -2.54, "optB88-vdW": -2.15, "RPBE": -1.98}, "in_rev-vdW-DF2": {"copies_by_their_bonds": {"B to 4 Ru": 3, "B to 4 Ru; H to 1 Ru": 1}, "bonds_to_the_slab_Å": {"B–Ru": "2.07 to 2.23", "H–Ru": "1.82"}, "to_the_nearest_other_copy_Å": "2.84 to 5.05", "mean_bader_charge_e": -0.13, "work_function_eV": 5.38, "largest_move_of_a_slab_atom_Å": 0.1, "the_last_copy_is_bonded": "B to 4 Ru", "the_last_copy's_wavenumbers_cm-1": "373 394 412 474 521 2421", "structure_Å": "B 3.75 6.84 1.00; H 3.74 6.93 2.21; B -1.14 2.73 0.97; H -1.12 2.74 2.19; B -1.13 8.15 0.74; H -0.32 8.97 1.46; B 3.75 4.00 0.99; H 3.75 3.88 2.20"}}, {"copies": 7, "per_nm²": 7.6, "each_further_copy_eV": {"rev-vdW-DF2": -2.05, "r²SCAN+rVV10": -2.12, "optB88-vdW": -1.88, "RPBE": -1.67, "range": "0.45 eV, 23% of their mean size (0.24 eV without RPBE)", "signs": "agree"}, "mean_of_all_copies_eV": {"rev-vdW-DF2": -2.23, "r²SCAN+rVV10": -2.36, "optB88-vdW": -2.04, "RPBE": -1.84}, "in_rev-vdW-DF2": {"copies_by_their_bonds": {"B to 4 Ru": 7}, "bonds_to_the_slab_Å": {"B–Ru": "2.21 to 2.22"}, "to_the_nearest_other_copy_Å": "2.71", "mean_bader_charge_e": -0.05, "work_function_eV": 5.62, "largest_move_of_a_slab_atom_Å": 0.06, "the_last_copy's_wavenumbers_cm-1": "353 376 433 503 651 2467", "structure_Å": "B -1.10 2.71 1.04; H -1.10 2.71 2.25; B 3.78 4.07 1.04; H 3.78 4.07 2.25; B -1.10 5.42 1.04; H -1.10 5.42 2.25; B 3.78 6.78 1.04; H 3.78 6.78 2.25; B -1.10 8.13 1.04; H -1.10 8.13 2.25; B 8.65 0.00 1.04; H 8.66 0.00 2.25; B 3.78 1.36 1.04; H 3.78 1.36 2.25"}}, {"copies": 9, "per_nm²": 9.7, "each_further_copy_eV": {"rev-vdW-DF2": -1.86, "r²SCAN+rVV10": -1.95, "optB88-vdW": -1.66, "RPBE": -1.47, "range": "0.48 eV, 28% of their mean size (0.29 eV without RPBE)", "signs": "agree"}, "mean_of_all_copies_eV": {"rev-vdW-DF2": -2.14, "r²SCAN+rVV10": -2.27, "optB88-vdW": -1.95, "RPBE": -1.76}, "in_rev-vdW-DF2": {"copies_by_their_bonds": {"B to 4 Ru": 7, "B to 3 Ru": 2}, "bonds_to_the_slab_Å": {"B–Ru": "2.12 to 2.34"}, "to_the_nearest_other_copy_Å": "1.69 to 2.71", "contacts_of_bonding_length_between_copies": {"B–B": 2, "B–H": 1}, "mean_bader_charge_e": -0.04, "work_function_eV": 5.46, "largest_move_of_a_slab_atom_Å": 0.1, "the_last_copy_is_bonded": "B to 4 Ru", "the_last_copy's_wavenumbers_cm-1": "355 380 433 509 662 2467", "structure_Å": "B -1.08 8.14 1.06; H -1.13 8.17 2.27; B 0.74 5.43 1.44; H 0.98 5.44 2.62; B 3.81 6.78 1.08; H 3.84 6.84 2.29; B 3.80 1.35 1.06; H 3.79 1.34 2.27; B -1.07 5.45 1.11; H -1.46 5.48 2.25; B -1.06 2.70 1.07; H -1.11 2.66 2.28; B 3.76 4.06 0.98; H 4.14 4.03 2.22; B 5.37 4.07 1.49; H 6.10 4.09 2.44; B 8.68 -0.01 1.05; H 8.68 0.00 2.26"}}, {"copies": 11, "per_nm²": 11.9, "each_further_copy_eV": {"rev-vdW-DF2": -1.85, "r²SCAN+rVV10": -1.94, "optB88-vdW": -1.65, "RPBE": -1.44, "range": "0.50 eV, 29% of their mean size (0.29 eV without RPBE)", "signs": "agree"}, "mean_of_all_copies_eV": {"rev-vdW-DF2": -2.09, "r²SCAN+rVV10": -2.21, "optB88-vdW": -1.9, "RPBE": -1.7}, "in_rev-vdW-DF2": {"copies_by_their_bonds": {"B to 4 Ru": 7, "B to 3 Ru": 4}, "bonds_to_the_slab_Å": {"B–Ru": "2.12 to 2.38"}, "to_the_nearest_other_copy_Å": "1.69 to 2.68", "contacts_of_bonding_length_between_copies": {"B–B": 4, "B–H": 2}, "mean_bader_charge_e": -0.03, "work_function_eV": 5.29, "largest_move_of_a_slab_atom_Å": 0.17, "the_last_copy_is_bonded": "B to 4 Ru", "the_last_copy's_wavenumbers_cm-1": "328 368 455 601 710 2484", "structure_Å": "B -1.08 5.34 1.13; H -1.45 5.33 2.29; B -1.06 2.71 1.09; H -1.10 2.69 2.30; B 3.84 1.38 1.09; H 3.81 1.41 2.30; B -1.07 8.17 1.14; H -1.41 8.15 2.30; B 0.75 5.32 1.45; H 0.99 5.32 2.63; B 0.48 0.06 1.50; H 1.22 0.04 2.45; B 3.74 9.52 1.00; H 4.12 9.55 2.24; B 0.76 8.22 1.46; H 0.98 8.22 2.64; B 5.36 6.72 1.50; H 6.10 6.74 2.46; B 3.74 6.74 1.01; H 4.13 6.73 2.25; B 3.83 4.06 1.10; H 3.87 4.01 2.30"}}, {"copies": 14, "per_nm²": 15.1, "each_further_copy_eV": {"rev-vdW-DF2": -1.83, "r²SCAN+rVV10": -1.83, "optB88-vdW": -1.66, "RPBE": -1.38, "range": "0.45 eV, 27% of their mean size (0.17 eV without RPBE)", "signs": "agree"}, "mean_of_all_copies_eV": {"rev-vdW-DF2": -2.03, "r²SCAN+rVV10": -2.13, "optB88-vdW": -1.85, "RPBE": -1.63}, "in_rev-vdW-DF2": {"copies_by_their_bonds": {"B to 4 Ru": 7, "B to 3 Ru": 7}, "bonds_to_the_slab_Å": {"B–Ru": "2.17 to 2.26"}, "to_the_nearest_other_copy_Å": "1.86", "contacts_of_bonding_length_between_copies": {"B–B": 7}, "mean_bader_charge_e": 0.0, "work_function_eV": 5.52, "largest_move_of_a_slab_atom_Å": 0.17, "the_last_copy_is_bonded": "B to 4 Ru", "the_last_copy's_wavenumbers_cm-1": "363 434 473 658 689 2482", "structure_Å": "B 3.76 1.35 1.19; H 3.54 1.35 2.38; B -1.12 5.42 1.19; H -1.34 5.41 2.38; B 0.72 0.00 1.46; H 1.05 0.00 2.61; B 5.60 6.77 1.46; H 5.93 6.77 2.61; B 5.60 1.35 1.46; H 5.93 1.35 2.61; B 0.72 5.42 1.46; H 1.05 5.42 2.61; B 0.73 2.71 1.46; H 1.05 2.71 2.61; B 8.64 -0.01 1.19; H 8.42 -0.01 2.38; B 3.76 6.77 1.19; H 3.54 6.77 2.38; B -1.12 2.70 1.19; H -1.34 2.70 2.38; B 3.76 4.06 1.19; H 3.54 4.06 2.38; B 5.60 4.06 1.46; H 5.93 4.06 2.61; B 0.72 8.13 1.46; H 1.05 8.13 2.61; B -1.12 8.13 1.19; H -1.34 8.13 2.38"}}, {"copies": 16, "per_nm²": 17.3, "each_further_copy_eV": {"rev-vdW-DF2": -1.32, "r²SCAN+rVV10": -1.46, "optB88-vdW": -1.03, "RPBE": -0.97, "range": "0.49 eV, 41% of their mean size (0.43 eV without RPBE)", "signs": "agree"}, "mean_of_all_copies_eV": {"rev-vdW-DF2": -1.94, "r²SCAN+rVV10": -2.04, "optB88-vdW": -1.74, "RPBE": -1.55}, "in_rev-vdW-DF2": {"copies_by_their_bonds": {"B to 3 Ru": 8, "B to 4 Ru": 7, "B to 1 Ru": 1}, "bonds_to_the_slab_Å": {"B–Ru": "2.11 to 2.43"}, "to_the_nearest_other_copy_Å": "1.73 to 2.12", "contacts_of_bonding_length_between_copies": {"B–B": 12, "B–H": 4}, "mean_bader_charge_e": 0.01, "work_function_eV": 4.96, "largest_move_of_a_slab_atom_Å": 0.22, "the_last_copy_is_bonded": "B to 1 Ru", "the_last_copy's_wavenumbers_cm-1": "494 546 594 849 900 2599", "structure_Å": "B 5.56 4.06 1.45; H 5.64 4.07 2.63; B 3.63 4.07 1.19; H 3.60 4.06 2.40; B 5.34 6.71 1.53; H 6.09 6.67 2.47; B 3.66 6.77 1.11; H 4.14 6.76 2.32; B 1.52 4.07 1.42; H 1.25 4.07 2.59; B -1.05 5.35 1.05; H -0.78 5.13 2.34; B 5.34 1.42 1.53; H 6.09 1.47 2.47; B 3.66 1.36 1.11; H 4.14 1.37 2.31; B -1.05 2.78 1.05; H -0.78 3.00 2.34; B -4.10 9.32 1.53; H -4.03 9.01 2.69; B 3.74 9.50 1.21; H 3.54 9.54 2.40; B 0.77 8.31 1.54; H 0.85 8.62 2.69; B 1.78 1.45 1.59; H 1.66 1.67 2.77; B -1.13 8.12 1.21; H -1.34 8.08 2.40; B 1.78 6.68 1.59; H 1.66 6.46 2.77; B -1.63 4.07 2.18; H -2.20 4.07 3.23"}}, {"copies": 18, "per_nm²": 19.4, "each_further_copy_eV": {"rev-vdW-DF2": -0.53, "r²SCAN+rVV10": -0.56, "optB88-vdW": -0.32, "RPBE": -0.13, "range": "0.43 eV, 112% of their mean size (0.24 eV without RPBE)", "signs": "agree"}, "mean_of_all_copies_eV": {"rev-vdW-DF2": -1.79, "r²SCAN+rVV10": -1.88, "optB88-vdW": -1.59, "RPBE": -1.39}, "in_rev-vdW-DF2": {"copies_by_their_bonds": {"B to 3 Ru": 8, "B to 4 Ru": 7, "B to 2 Ru": 2, "B to 1 Ru": 1}, "bonds_to_the_slab_Å": {"B–Ru": "2.04 to 2.49"}, "to_the_nearest_other_copy_Å": "1.67 to 2.13", "contacts_of_bonding_length_between_copies": {"B–B": 14, "B–H": 5}, "mean_bader_charge_e": 0.02, "work_function_eV": 4.61, "largest_move_of_a_slab_atom_Å": 0.57, "the_last_copy_is_bonded": "B to 1 Ru", "the_last_copy's_wavenumbers_cm-1": "504 603 643 811 886 2635", "structure_Å": "B 5.73 4.10 1.40; H 5.94 4.19 2.58; B 3.91 4.01 1.09; H 3.77 3.94 2.36; B 5.76 6.81 1.40; H 5.97 6.80 2.59; B 3.96 6.77 1.08; H 3.87 6.72 2.36; B 2.46 3.93 1.92; H 2.04 4.01 3.03; B -1.35 5.49 1.06; H -1.45 5.59 2.39; B 5.65 1.59 1.51; H 5.69 1.94 2.65; B 3.72 1.34 1.21; H 3.58 1.26 2.40; B 0.81 5.66 1.47; H 0.50 5.71 2.74; B -1.25 2.58 1.26; H -1.44 2.44 2.44; B -4.37 9.49 1.51; H -3.65 9.39 2.46; B 3.71 9.51 1.09; H 4.20 9.52 2.29; B 0.62 8.04 1.54; H 0.51 7.92 2.73; B 0.85 2.41 1.55; H 0.81 2.17 2.72; B -1.26 8.14 1.15; H -1.53 8.19 2.33; B 6.76 0.08 1.70; H 6.86 0.07 2.89; B 2.56 6.77 1.99; H 2.24 6.82 3.14; B -0.40 4.78 2.37; H -0.48 4.13 3.36"}}, {"copies": 21, "per_nm²": 22.7, "each_further_copy_eV": {"rev-vdW-DF2": -0.95, "r²SCAN+rVV10": -0.92, "optB88-vdW": -0.81, "RPBE": -0.51, "range": "0.44 eV, 55% of their mean size (0.14 eV without RPBE)", "signs": "agree"}, "mean_of_all_copies_eV": {"rev-vdW-DF2": -1.67, "r²SCAN+rVV10": -1.74, "optB88-vdW": -1.47, "RPBE": -1.27}, "in_rev-vdW-DF2": {"copies_by_their_bonds": {"B to 3 Ru": 7, "B to 4 Ru": 7, "B to 1 Ru": 7}, "bonds_to_the_slab_Å": {"B–Ru": "2.04 to 2.38"}, "to_the_nearest_other_copy_Å": "1.65 to 2.61", "contacts_of_bonding_length_between_copies": {"B–B": 16, "B–H": 10}, "mean_bader_charge_e": 0.03, "work_function_eV": 4.51, "largest_move_of_a_slab_atom_Å": 0.32, "the_last_copy_is_bonded": "B to 1 Ru", "the_last_copy's_wavenumbers_cm-1": "438 568 653 836 918 2534", "structure_Å": "B 1.26 6.81 1.36; H 0.99 6.58 2.63; B 6.13 -0.03 1.36; H 5.86 0.20 2.63; B -0.95 5.45 0.94; H -0.86 5.32 2.25; B -3.50 8.14 1.47; H -3.73 8.13 2.65; B 1.30 1.31 1.47; H 0.66 1.97 2.55; B 3.36 8.13 2.21; H 2.82 8.13 3.29; B 6.20 2.76 1.55; H 5.80 2.15 2.72; B 1.32 4.02 1.55; H 0.92 4.63 2.72; B 1.83 5.52 2.43; H 2.57 5.58 3.37; B 6.71 1.26 2.43; H 7.45 1.20 3.37; B 6.18 5.47 1.47; H 5.54 4.81 2.56; B 1.85 2.49 2.47; H 2.28 2.78 3.55; B 6.73 4.29 2.47; H 7.16 4.00 3.55; B 3.94 9.43 1.05; H 4.17 9.21 2.35; B 3.94 6.83 1.05; H 4.17 7.05 2.35; B 3.91 4.01 1.14; H 4.00 3.95 2.34; B -0.97 2.77 1.15; H -0.88 2.82 2.34; B -2.06 5.88 2.28; H -1.96 6.53 3.29; B 3.93 1.33 0.94; H 4.02 1.46 2.25; B -0.91 8.13 1.14; H -0.70 8.13 2.32; B 2.82 0.90 2.28; H 2.91 0.25 3.28"}}, {"copies": 22, "per_nm²": 23.8, "each_further_copy_eV": {"rev-vdW-DF2": -0.3, "r²SCAN+rVV10": -0.38, "optB88-vdW": -0.04, "RPBE": 0.13, "range": "0.51 eV, 240% of their mean size (0.34 eV without RPBE)", "signs": "differ, but only by RPBE's"}, "mean_of_all_copies_eV": {"rev-vdW-DF2": -1.61, "r²SCAN+rVV10": -1.68, "optB88-vdW": -1.41, "RPBE": -1.2}, "in_rev-vdW-DF2": {"copies_by_their_bonds": {"B to 1 Ru": 8, "B to 3 Ru": 7, "B to 4 Ru": 7}, "bonds_to_the_slab_Å": {"B–Ru": "2.04 to 2.50"}, "to_the_nearest_other_copy_Å": "1.64 to 2.52", "contacts_of_bonding_length_between_copies": {"B–H": 12, "B–B": 18}, "mean_bader_charge_e": 0.04, "work_function_eV": 4.28, "largest_move_of_a_slab_atom_Å": 0.32, "the_last_copy_is_bonded": "B to 1 Ru", "the_last_copy's_wavenumbers_cm-1": "440 582 655 828 923 2504", "structure_Å": "B 1.31 6.80 1.34; H 1.06 6.59 2.62; B 6.18 -0.03 1.40; H 5.98 0.19 2.67; B -0.98 5.49 1.01; H -0.80 5.70 2.31; B -3.58 8.12 1.40; H -3.81 8.12 2.57; B 1.27 1.28 1.48; H 0.63 1.97 2.57; B 3.38 8.09 2.18; H 2.87 8.07 3.27; B 4.86 3.39 2.34; H 4.42 2.81 3.28; B 1.32 4.01 1.56; H 0.94 4.61 2.73; B 1.87 5.50 2.42; H 2.60 5.55 3.37; B 6.96 1.17 2.45; H 7.78 0.94 3.28; B 6.19 5.54 1.33; H 5.89 5.46 2.60; B 6.32 2.72 1.65; H 6.27 2.07 2.97; B 1.84 2.41 2.52; H 2.21 2.71 3.62; B 6.50 4.27 2.48; H 7.17 4.27 3.47; B 3.96 9.41 1.03; H 4.20 9.16 2.31; B 3.95 6.82 1.00; H 4.19 7.01 2.28; B 3.91 4.13 1.00; H 4.09 4.41 2.28; B -0.97 2.76 1.19; H -0.85 2.78 2.38; B -1.58 6.80 2.16; H -2.10 6.82 3.24; B 3.88 1.25 1.00; H 3.97 1.28 2.30; B -0.96 8.08 1.00; H -0.75 7.88 2.30; B 2.75 0.78 2.30; H 2.85 0.09 3.29"}}], "denser_layers": "The search stopped at our limit of 24 copies a nm². The last rows may lie past any real saturation.", "unevenness": "In rev-vdW-DF2 these counts lie above patches of a thinner and a denser layer: 18 (0.50 eV a cell). Either the copies gather into islands, or the cell or the search missed a lower arrangement.", "whether_the_methods_agree_on_further_copies": {"margin_eV": 0.05, "on_each_member's_sign": {"agree": 9, "disagree": 1}, "on_each_pair's_order": {"agree": 42, "disagree": 0, "too_close_to_tell": 3}}, "run_times": ["a search for a fragment's layers with the learned potential PET-MAD (100 atoms): 2,709 s on 16 vCPUs (AMD EPYC).", "anneals by molecular dynamics, and relaxations with a learned potential, and not DFT, 10 runs (58 to 100 atoms): 92 to 143 s each on one shared H100.", "relaxations with a learned potential, and not DFT, 10 runs (58 to 100 atoms): 1 to 2 s each on one shared H100.", "rev-vdW-DF2 relaxation of a slab in our DFT code, 41 runs (56 to 100 atoms): 27 to 234 s each on 16 vCPUs (AMD EPYC, Intel Xeon).", "rev-vdW-DF2 single point on a slab in our DFT code, with a search for lower electronic states, 12 runs (56 to 100 atoms): 19 to 531 s each on 16 vCPUs (AMD EPYC, Intel Xeon).", "r²SCAN+rVV10 single point on a slab in our DFT code, with a search for lower electronic states, 11 runs (56 to 100 atoms): 100 to 597 s each on 16 vCPUs (AMD EPYC, Intel Xeon).", "optB88-vdW single point on a slab in our DFT code, with a search for lower electronic states, 11 runs (56 to 100 atoms): 35 to 95 s each on 16 vCPUs (AMD EPYC, Intel Xeon).", "RPBE single point on a slab in our DFT code, with a search for lower electronic states, 11 runs (56 to 100 atoms): 34 to 98 s each on 16 vCPUs (AMD EPYC, Intel Xeon).", "rev-vdW-DF2 force constants of an adsorbate by finite differences in our DFT code, 10 runs (58 to 100 atoms): 105 to 493 s each on 16 vCPUs (AMD EPYC, Intel Xeon)."]}